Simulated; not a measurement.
{"material": "Eu on 6H-SiC(000-1)", "family": "contacts to silicon carbide", "design": {"semiconductor": "6H-SiC", "face": "(000-1)", "contact": "Eu"}, "name": "Eu on 6H-SiC(000-1)", "semiconductor": "6H-SiC", "semiconductor_face": "(000-1)", "contact": "Eu", "contact_structure": "bcc", "contact_space_group": "Im-3m", "spin": "collinear, started from parallel moments", "terminating_element": null, "segregated_element": null, "method": "Periodic cells of alternating semiconductor and contact, each with two interfaces and its own orientation of the contact, which takes the strain. The learned potential PET-MAD chose each cell's endings and arrangement. Our DFT code then relaxed all but the semiconductor's middle in r²SCAN (PAW, 480 eV). A barrier joins r²SCAN's Fermi level to the bulk's HSE06 band edges through the electrostatic potential in that middle, with spin–orbit coupling in the valence edge. It is the named face's, and the interface energy is the mean of that face's and the opposite one's. The interface energy is against the bulk semiconductor and the strained contact, whose strain energy is r²SCAN's, at the chemical potentials given, which are in the middle of any range that is left free, and against the pure element for any added atoms. What any stress in that crystal adds to their difference is taken out. The comparison with measurements doesn't test that strain energy. The interface energy with no reservoir has each cell at the potentials that favour it least, of those that the two crystals allow. A relaxation has settled once its forces are under 0.12 eV/Å and the next step promises under 0.03 eV, or once they are under 0.35 eV/Å and two steps have gained under 0.03 eV.", "check_against_measurements": {"summary": "This method failed its comparison with measurements on such contacts. Against 8 published barriers of cleanly laid or reacted contacts on bare 6H-SiC, it was 0.39 eV off (root mean square), and 0.18 eV too high on average. Seven more, on oxygen-covered 3C-SiC, were 0.71 eV too low. Over all 15, the difference between two contacts was 0.51 eV off, which is worse than the 0.41 eV of predicting none, and had the right sign in only 12 of 23 pairs that differ by 0.2 eV or more. Most compounds, and interface energies, are unchecked. The calculated gaps are 0.11 to 0.14 eV under the measured ones in Hara's thesis (Kyoto University). So these values are this method's, and aren't known to be a real contact's.", "properties": {}}, "notes": ["on this polar face the barrier is rough, as the potential's slope in the semiconductor's middle is followed in a straight line to the face", "every interface is clean and at 0 K; the search lets the outer 3 to 4 Å of each crystal mix, which for a reactive metal can take up most or all of the contact, as that may be only 11 Å thick", "the search is short and can miss the lowest arrangement, and the barriers have no image lowering or band bending", "the k-mesh is shifted to leave out the zone's centre, so states at a band's very edge aren't sampled; a negative barrier means that the Fermi level lies in the band, and its size is rough", "VASP supplied the band edges' small steps from the k-mesh to the true extrema, and the spin–orbit shift", "the learned potential was given Sr in place of Eu", "the search could add or remove outer atoms, so the element that meets the contact needn't be the one that usually ends this face"], "caution": "Some of these results are doubtful; see the notes after them.", "electron_barrier_eV": 2.21, "hole_barrier_eV": 0.7, "hse06_band_gap_eV": 2.91, "interface_energy_J_per_m2": 0.81, "interface_energy_with_no_reservoir_J_per_m2": 1.16, "values_are": "means over the cells", "cells_without_a_result": 0, "barrier_standard_error_eV": 0.27, "barrier_standard_error_is": "from the 0.27 eV by which such a contact's cells usually scatter", "chemical_potentials_against_the_elements_eV": {"Si": -0.36, "C": -0.36, "Eu": 0.0}, "cells": [{"contact_face": "(110)", "contact_strains_percent": [-2.2, -4.2], "area_angstrom2": 65.6, "formula": "C64Eu24Si72", "electron_barrier_eV": 2.21, "hole_barrier_eV": 0.7, "interface_energy_J_per_m2": 0.81, "rough_electron_barrier_at_the_opposite_face_eV": 1.09, "k_mesh": [4, 4, 1], "largest_force_eV_per_angstrom": 0.107, "relaxation_settled": true, "thickest_mixed_layer_angstrom": 1.6, "contact_atoms": 24, "contact_atoms_over_3.6_angstrom_from_the_semiconductors": 11, "structure_from_the_learned_potential": {"lattice_angstrom": [[-3.077, 5.329, 0.0], [-7.692, -7.993, 0.0], [3.542, 0.78, 39.652]], "species": ["Si", "Eu", "Eu", "Eu", "Eu", "Si", "Si", "Si", "Si", "Si", "Si", "Si", "Si", "Si", "C", "C", "C", "C", "C", "C", "C", "C", "Si", "Si", "Si", "Si", "Si", "Si", "Si", "Si", "C", "C", "C", "C", "C", "C", "C", "C", "Si", "Si", "Si", "Si", "Si", "Si", "Si", "Si", "C", "C", "C", "C", "C", "C", "C", "C", "Si", "Si", "Si", "Si", "Si", "Si", "Si", "Si", "C", "C", "C", "C", "C", "C", "C", "C", "Si", "Si", "Si", "Si", "Si", "Si", "Si", "Si", "C", "C", "C", "C", "C", "C", "C", "C", "Si", "Si", "Si", "Si", "Si", "Si", "Si", "Si", "C", "C", "C", "C", "C", "C", "C", "C", "Si", "Si", "Si", "Si", "Si", "Si", "Si", "Si", "C", "C", "C", "C", "C", "C", "C", "C", "Si", "Si", "Si", "Si", "Si", "Si", "Si", "Si", "C", "C", "C", "C", "C", "C", "C", "C", "Si", "Si", "Si", "Si", "Si", "Si", "Eu", "Eu", "Eu", "Eu", "Eu", "Eu", "Eu", "Eu", "Eu", "Eu", "Eu", "Eu", "Eu", "Eu", "Eu", "Eu", "Eu", "Eu", "Eu", "Eu"], "cartesian_positions_angstrom": [[-2.684, -1.192, -14.558], [-5.228, -3.259, -13.432], [-1.561, 2.07, -13.211], [-8.861, -1.912, -13.064], [-4.929, 0.782, -13.104], [-2.825, -1.52, -12.266], [-3.096, 1.786, -10.476], [-9.231, -3.595, -10.446], [-7.662, -6.228, -10.462], [-7.631, -0.835, -10.422], [-6.197, -3.546, -10.409], [-4.56, -0.933, -10.338], [-6.185, 1.852, -10.328], [-1.585, -0.903, -10.314], [-9.188, -1.784, -9.837], [-4.633, 0.886, -9.83], [-1.547, 0.894, -9.813], [-3.102, 3.549, -9.791], [-6.135, -1.768, -9.764], [-7.703, -4.467, -9.771], [-4.632, -4.403, -9.762], [-3.078, -1.771, -9.587], [-9.217, -1.78, -7.915], [-1.537, 0.899, -7.896], [-3.077, 3.551, -7.887], [-7.692, -4.448, -7.886], [-4.619, 0.892, -7.879], [-6.149, -1.775, -7.864], [-4.622, -4.429, -7.861], [-3.08, -1.774, -7.76], [-10.764, -2.66, -7.285], [-7.689, -2.667, -7.271], [-6.152, -5.337, -7.272], [-6.155, 0.006, -7.258], [-1.541, 2.666, -7.271], [-3.078, 0.023, -7.241], [-4.603, 2.656, -7.233], [-4.629, -2.667, -7.214], [-7.694, -2.665, -5.362], [-6.153, 0.002, -5.351], [-4.605, 2.662, -5.338], [-6.153, -5.334, -5.362], [-4.624, -2.667, -5.33], [-3.074, 0.013, -5.342], [-9.227, -5.328, -5.362], [0.003, 0.002, -5.368], [-9.231, -1.779, -4.728], [-4.616, -4.445, -4.719], [-3.076, -1.774, -4.722], [-7.689, -4.442, -4.73], [-6.16, -1.773, -4.719], [-4.616, 0.888, -4.714], [-3.071, 3.555, -4.725], [-1.533, 0.891, -4.725], [-9.23, -1.776, -2.831], [-4.615, -4.441, -2.831], [-3.077, -1.776, -2.831], [-7.692, -4.441, -2.831], [-6.153, -1.776, -2.831], [-4.615, 0.888, -2.831], [-3.077, 3.553, -2.831], [-1.538, 0.888, -2.831], [-7.692, -6.217, -2.204], [-6.153, -3.553, -2.204], [-4.615, -0.888, -2.204], [-9.23, -3.553, -2.204], [-7.692, -0.888, -2.204], [-6.153, 1.776, -2.204], [-1.538, -0.888, -2.204], [-3.077, 1.776, -2.204], [-7.692, -6.217, -0.317], [-6.153, -3.553, -0.317], [-4.615, -0.888, -0.317], [-9.23, -3.553, -0.317], [-7.692, -0.888, -0.317], [-6.153, 1.776, -0.317], [-1.538, -0.888, -0.317], [-3.077, 1.776, -0.317], [-7.692, -2.664, 0.307], [-6.153, 0.0, 0.307], [-4.615, 2.664, 0.307], [-6.153, -5.329, 0.307], [-4.615, -2.664, 0.307], [-3.077, 0.0, 0.307], [-9.23, -5.329, 0.307], [0.0, 0.0, 0.307], [-7.692, -2.664, 2.2], [-6.153, 0.0, 2.2], [-4.615, 2.664, 2.2], [-6.153, -5.329, 2.2], [-4.615, -2.664, 2.2], [-3.077, 0.0, 2.2], [-9.23, -5.329, 2.2], [0.0, 0.0, 2.2], [-7.692, -6.217, 2.831], [-6.153, -3.553, 2.831], [-4.615, -0.888, 2.831], [-9.23, -3.553, 2.831], [-7.692, -0.888, 2.831], [-6.153, 1.776, 2.831], [-1.538, -0.888, 2.831], [-3.077, 1.776, 2.831], [-7.684, -6.215, 4.733], [-6.158, -3.566, 4.721], [-4.61, -0.887, 4.714], [-9.23, -3.555, 4.737], [-7.704, -0.889, 4.721], [-6.152, 1.775, 4.724], [-1.533, -0.896, 4.728], [-3.079, 1.782, 4.728], [-9.232, -1.787, 5.368], [-4.612, -4.442, 5.344], [-3.08, -1.774, 5.34], [-7.7, -4.44, 5.368], [-6.156, -1.78, 5.306], [-4.612, 0.88, 5.339], [-3.07, 3.555, 5.37], [-1.536, 0.887, 5.341], [-6.156, -1.781, 7.169], [-1.536, 0.887, 7.223], [-4.612, 0.928, 7.246], [-3.039, -1.799, 7.246], [-4.656, -4.469, 7.255], [-3.116, 3.527, 7.3], [-7.657, -4.464, 7.297], [-9.23, -1.739, 7.298], [-6.147, -0.017, 7.81], [-4.624, -2.657, 7.81], [-4.628, 2.654, 7.848], [-6.15, -5.33, 7.863], [-7.672, -2.656, 7.866], [-3.074, -0.002, 7.851], [-1.542, 2.65, 7.895], [-0.013, -0.001, 7.896], [-6.086, -0.337, 9.66], [-4.87, -2.449, 9.662], [-7.329, -2.458, 9.734], [-2.841, 0.131, 9.727], [-1.577, 2.296, 9.771], [-0.333, 0.14, 9.775], [-4.856, 2.518, 10.452], [-6.053, -5.278, 10.478], [-9.081, -3.47, 12.18], [-5.314, -1.295, 12.371], [-1.79, 0.741, 12.456], [-7.606, -6.17, 15.884], [-3.318, 3.41, 15.698], [-3.641, -0.328, 16.158], [-7.002, 1.283, 15.464], [-7.266, -2.422, 16.063], [-1.776, 0.743, 19.448], [-5.2, 2.325, 19.116], [-5.48, -1.39, 19.657], [-5.746, -5.101, 19.254], [-9.151, -3.513, 19.303], [-3.554, -0.276, 23.064], [-6.947, 1.314, 22.789], [-7.366, -2.498, 23.216], [-7.558, -6.234, 22.8], [-3.281, 3.39, 22.563]]}, "structure_relaxed_in_r2scan": {"lattice_angstrom": [[-3.077, 5.329, 0.0], [-7.692, -7.993, 0.0], [3.013, 1.555, 37.78]], "species": ["Si", "Eu", "Eu", "Eu", "Eu", "Si", "Si", "Si", "Si", "Si", "Si", "Si", "Si", "Si", "C", "C", "C", "C", "C", "C", "C", "C", "Si", "Si", "Si", "Si", "Si", "Si", "Si", "Si", "C", "C", "C", "C", "C", "C", "C", "C", "Si", "Si", "Si", "Si", "Si", "Si", "Si", "Si", "C", "C", "C", "C", "C", "C", "C", "C", "Si", "Si", "Si", "Si", "Si", "Si", "Si", "Si", "C", "C", "C", "C", "C", "C", "C", "C", "Si", "Si", "Si", "Si", "Si", "Si", "Si", "Si", "C", "C", "C", "C", "C", "C", "C", "C", "Si", "Si", "Si", "Si", "Si", "Si", "Si", "Si", "C", "C", "C", "C", "C", "C", "C", "C", "Si", "Si", "Si", "Si", "Si", "Si", "Si", "Si", "C", "C", "C", "C", "C", "C", "C", "C", "Si", "Si", "Si", "Si", "Si", "Si", "Si", "Si", "C", "C", "C", "C", "C", "C", "C", "C", "Si", "Si", "Si", "Si", "Si", "Si", "Eu", "Eu", "Eu", "Eu", "Eu", "Eu", "Eu", "Eu", "Eu", "Eu", "Eu", "Eu", "Eu", "Eu", "Eu", "Eu", "Eu", "Eu", "Eu", "Eu"], "cartesian_positions_angstrom": [[-3.049, -1.656, -14.457], [-4.872, -4.202, -12.963], [-1.328, 0.774, -12.909], [-8.197, -2.583, -12.891], [-4.708, 0.867, -13.019], [-3.077, -1.684, -12.156], [-3.072, 1.796, -10.522], [-9.311, -3.561, -10.41], [-7.604, -6.161, -10.494], [-7.642, -0.83, -10.462], [-6.239, -3.472, -10.457], [-4.585, -0.92, -10.311], [-6.177, 1.865, -10.317], [-1.595, -0.93, -10.302], [-9.187, -1.756, -9.803], [-4.622, 0.906, -9.835], [-1.517, 0.897, -9.864], [-3.121, 3.53, -9.761], [-6.145, -1.732, -9.737], [-7.73, -4.414, -9.779], [-4.653, -4.372, -9.819], [-3.09, -1.758, -9.562], [-9.217, -1.766, -7.907], [-1.528, 0.906, -7.922], [-3.088, 3.552, -7.871], [-7.702, -4.422, -7.899], [-4.618, 0.905, -7.881], [-6.158, -1.754, -7.858], [-4.634, -4.41, -7.891], [-3.084, -1.764, -7.742], [-10.766, -2.652, -7.28], [-7.692, -2.651, -7.256], [-6.159, -5.316, -7.28], [-6.162, 0.03, -7.262], [-1.54, 2.671, -7.271], [-3.072, 0.038, -7.242], [-4.608, 2.665, -7.217], [-4.634, -2.652, -7.212], [-7.695, -2.655, -5.36], [-6.16, 0.015, -5.356], [-4.609, 2.667, -5.332], [-6.156, -5.321, -5.368], [-4.63, -2.66, -5.332], [-3.075, 0.024, -5.342], [-9.227, -5.323, -5.362], [0.0, 0.011, -5.368], [-9.233, -1.768, -4.732], [-4.622, -4.436, -4.72], [-3.08, -1.766, -4.726], [-7.692, -4.433, -4.732], [-6.163, -1.763, -4.721], [-4.62, 0.893, -4.716], [-3.072, 3.562, -4.728], [-1.535, 0.898, -4.725], [-9.23, -1.776, -2.831], [-4.615, -4.441, -2.831], [-3.077, -1.776, -2.831], [-7.692, -4.441, -2.831], [-6.153, -1.776, -2.831], [-4.615, 0.888, -2.831], [-3.077, 3.553, -2.831], [-1.538, 0.888, -2.831], [-7.692, -6.217, -2.204], [-6.153, -3.553, -2.204], [-4.615, -0.888, -2.204], [-9.23, -3.553, -2.204], [-7.692, -0.888, -2.204], [-6.153, 1.776, -2.204], [-1.538, -0.888, -2.204], [-3.077, 1.776, -2.204], [-7.692, -6.217, -0.317], [-6.153, -3.553, -0.317], [-4.615, -0.888, -0.317], [-9.23, -3.553, -0.317], [-7.692, -0.888, -0.317], [-6.153, 1.776, -0.317], [-1.538, -0.888, -0.317], [-3.077, 1.776, -0.317], [-7.692, -2.664, 0.307], [-6.153, 0.0, 0.307], [-4.615, 2.664, 0.307], [-6.153, -5.329, 0.307], [-4.615, -2.664, 0.307], [-3.077, 0.0, 0.307], [-9.23, -5.329, 0.307], [0.0, 0.0, 0.307], [-7.692, -2.664, 2.2], [-6.153, 0.0, 2.2], [-4.615, 2.664, 2.2], [-6.153, -5.329, 2.2], [-4.615, -2.664, 2.2], [-3.077, 0.0, 2.2], [-9.23, -5.329, 2.2], [0.0, 0.0, 2.2], [-7.692, -6.217, 2.831], [-6.153, -3.553, 2.831], [-4.615, -0.888, 2.831], [-9.23, -3.553, 2.831], [-7.692, -0.888, 2.831], [-6.153, 1.776, 2.831], [-1.538, -0.888, 2.831], [-3.077, 1.776, 2.831], [-7.684, -6.214, 4.733], [-6.156, -3.564, 4.718], [-4.604, -0.884, 4.717], [-9.227, -3.553, 4.738], [-7.702, -0.888, 4.719], [-6.153, 1.776, 4.727], [-1.532, -0.896, 4.726], [-3.078, 1.783, 4.726], [-9.228, -1.782, 5.37], [-4.614, -4.442, 5.342], [-3.074, -1.773, 5.347], [-7.694, -4.439, 5.37], [-6.152, -1.777, 5.298], [-4.609, 0.886, 5.348], [-3.068, 3.556, 5.368], [-1.536, 0.888, 5.338], [-6.149, -1.777, 7.154], [-1.532, 0.889, 7.215], [-4.606, 0.931, 7.252], [-3.033, -1.793, 7.25], [-4.651, -4.464, 7.244], [-3.107, 3.533, 7.287], [-7.649, -4.454, 7.292], [-9.218, -1.737, 7.292], [-6.147, -0.008, 7.799], [-4.616, -2.658, 7.799], [-4.617, 2.662, 7.887], [-6.142, -5.325, 7.896], [-7.655, -2.646, 7.858], [-3.066, 0.003, 7.866], [-1.532, 2.657, 7.886], [-0.0, 0.005, 7.885], [-6.116, -0.292, 9.642], [-4.843, -2.488, 9.64], [-7.356, -2.471, 9.743], [-2.887, 0.1, 9.74], [-1.589, 2.398, 9.755], [-0.251, 0.078, 9.754], [-4.826, 2.534, 10.428], [-6.082, -5.294, 10.433], [-9.03, -3.448, 12.074], [-4.952, -1.093, 12.083], [-1.641, 0.819, 12.173], [-7.678, -6.251, 15.304], [-3.628, 3.208, 14.7], [-3.856, -0.484, 15.604], [-7.058, 1.23, 14.416], [-7.138, -2.375, 15.516], [-1.984, 0.591, 18.578], [-5.327, 2.191, 17.936], [-5.477, -1.428, 19.179], [-5.541, -4.992, 17.937], [-9.209, -3.586, 18.2], [-3.099, -0.132, 22.163], [-6.946, 1.273, 21.754], [-7.711, -2.8, 22.287], [-7.398, -6.101, 21.078], [-3.413, 3.21, 21.108]]}}], "notes_on_the_results": {"notes": ["a thin film of so reactive a metal may not keep the strain whose energy is taken out of the interface energy, and that strain energy is worth about 0.02 J/m², or 3% of the interface energy", "in the cell part of the thin contact has sheared or left its crystal's sites, and the interface energy includes what that gained", "in its cell the two crystals have mixed, so the interface isn't abrupt: the barrier there is that of the mixed layer found, and not of the contact's own crystal and face, and the interface energy includes the heat of that reaction, as far as this thin cell and short search let it go", "the search could add or remove atoms at the chemical potentials given, as if from a reservoir, and the interface energy includes what that gained; had the two crystals been their only source, with pure elements left over, the same cells would give 1.16 J/m², or less if those elements reacted in turn", "the learned potential has this contact's own cell up to 8% from r²SCAN's, so its choice of cells is less sure", "the learned potential has no spin; in r²SCAN the moments were started parallel, and some may have turned over; no other start was tried, though another order may lie lower, and the real crystal may be antiferromagnetic or nonmagnetic"]}, "run_times": ["structure search with the learned potential PET-MAD (160 atoms): 742 s on 16 vCPUs (AMD EPYC).", "r²SCAN relaxation in our DFT code (160 atoms): 3,092 s on 16 vCPUs (Intel Xeon).", "r²SCAN single point in our DFT code (160 atoms): 5,571 s on 16 vCPUs (Intel Xeon).", "r²SCAN relaxation of the bulk contact, strained and unstrained, in our DFT code (1 atoms): 23 s on 4 vCPUs (AMD EPYC)."]}